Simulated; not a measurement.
{"formula": "RbMgCl3", "space_group": "P6_3/mmc", "property": "phonon spectrum", "method": {"name": "harmonic phonons by finite displacements in r²SCAN+rVV10", "program": "The DFT code for the forces and phonopy 4.13 for the interpolation, with our own scripts for the force constants and sums", "known_error": "In our tests of r²SCAN on insulators without moments, the highest optical frequency at Γ, without any longitudinal shift, was typically 1.3% from the measured one (91 crystals) and the entropy at 298 K 1.2% (62), with nine in ten within about 6 and 4%, but one soft polar mode was 30% too low."}, "notes": ["The force constants are from frozen waves at 4 distinct wavevectors, on a superlattice that is at least 14 Å across.", "The LO–TO splitting is from Born charges and ε∞ found by perturbation theory with r²SCAN.", "The sums over the modes are given whether or not the crystal survives to each temperature, and leave out anharmonicity and thermal expansion.", "An instability between the calculated wavevectors could be missed, as could a weak one to a uniform strain.", "The Debye temperature is that of a Debye spectrum with the same mean frequency, and can lie far from the usual one, which rests on the sound waves.", "The dispersion's lines are in the reciprocal axes of the conventional cell, and run from Γ up to the wave that doubles the primitive cell. A point with * is interpolated, which is least sure for the lowest branches, and can make a real mode imaginary. At ζ = 0 the longitudinal modes have their shift for that direction.", "The remaining notes are on the crystal's structure and ground state.", "The gap of a halide in r²SCAN+rVV10 is typically 25 to 35% too narrow, by our tests."], "caution": "Some of these results are doubtful; see the notes after them.", "values": {"has_imaginary_modes": null, "highest_frequency_cm-1": 375, "optical_frequencies_at_gamma_cm-1": [5, 5, 30, 44, 48, 55, 55, 59, 59, 63, 65, 65, 65, 66, 66, 69, 74, 74, 88, 104, 104, 105, 121, 121, 133, 133, 135, 146, 146, 148, 149, 156, 156, 158, 158, 173, 173, 182, 182, 207, 207, 209, 232, 242, 252, 252, 273, 279, 279, 294, 294, 306, 306, 309, 318, 345, 375], "frequencies_at_zone_boundary_cm-1": {"A": [21, 21, 21, 21, 45, 45, 49, 49, 56, 56, 56, 56, 58, 58, 66, 66, 66, 66, 82, 82, 82, 82, 94, 94, 99, 99, 130, 130, 130, 130, 154, 154, 154, 154, 158, 158, 170, 170, 170, 170, 184, 184, 184, 184, 227, 227, 269, 269, 271, 271, 271, 271, 299, 299, 299, 299, 328, 328, 368, 368], "M": [39, 42, 43, 48, 49, 54, 55, 57, 60, 62, 62, 65, 66, 69, 72, 76, 83, 86, 89, 92, 95, 95, 101, 106, 114, 118, 119, 121, 123, 123, 141, 143, 143, 154, 158, 165, 166, 174, 174, 181, 182, 190, 207, 209, 210, 217, 248, 249, 261, 266, 276, 278, 294, 301, 303, 305, 327, 329, 337, 352], "L": [40, 40, 42, 42, 56, 56, 58, 58, 60, 60, 61, 61, 67, 67, 72, 72, 80, 80, 91, 91, 98, 98, 108, 108, 115, 115, 120, 120, 127, 127, 140, 140, 156, 156, 168, 168, 169, 169, 179, 179, 179, 179, 183, 183, 231, 231, 247, 247, 269, 269, 276, 276, 298, 298, 300, 300, 328, 328, 344, 344]}, "dispersion_cm-1": {"(ζ, 0, 0)": {"ζ = 0": [0, 0, 0, 5, 5, 30, 44, 49, 55, 55, 59, 59, 63, 65, 65, 65, 66, 66, 69, 74, 88, 93, 104, 104, 105, 121, 121, 133, 135, 136, 146, 146, 148, 149, 156, 156, 158, 158, 173, 179, 182, 182, 207, 209, 209, 232, 242, 252, 252, 273, 279, 279, 294, 306, 306, 309, 318, 345, 353, 375], "ζ = 1/4*": [28, 30, 32, 44, 45, 48, 49, 54, 58, 61, 61, 62, 63, 64, 66, 67, 69, 76, 78, 79, 92, 96, 106, 107, 111, 111, 117, 130, 132, 134, 139, 143, 143, 154, 155, 163, 166, 169, 175, 178, 180, 182, 207, 209, 212, 221, 245, 251, 259, 263, 279, 281, 294, 305, 306, 308, 319, 338, 348, 361], "ζ = 1/2": [39, 42, 43, 48, 49, 54, 55, 57, 60, 62, 62, 65, 66, 69, 72, 76, 83, 86, 89, 92, 95, 95, 101, 106, 114, 118, 119, 121, 123, 123, 141, 143, 143, 154, 158, 165, 166, 174, 174, 181, 182, 190, 207, 209, 210, 217, 248, 249, 261, 266, 276, 278, 294, 301, 303, 305, 327, 329, 337, 352]}, "(ζ, ζ, 0)": {"ζ = 0": [0, 0, 0, 5, 5, 30, 44, 49, 55, 55, 59, 59, 63, 65, 65, 65, 66, 66, 69, 74, 88, 93, 104, 104, 105, 121, 121, 133, 135, 136, 146, 146, 148, 149, 156, 156, 158, 158, 173, 179, 182, 182, 207, 209, 209, 232, 242, 252, 252, 273, 279, 279, 294, 306, 306, 309, 318, 345, 353, 375], "ζ = 1/3*": [40, 41, 54, 54, 55, 55, 60, 60, 61, 62, 70, 70, 70, 74, 74, 79, 79, 81, 88, 88, 97, 97, 97, 101, 109, 111, 111, 130, 130, 135, 135, 136, 143, 157, 160, 160, 171, 175, 175, 178, 185, 198, 198, 208, 208, 218, 249, 249, 251, 271, 271, 279, 300, 300, 306, 322, 322, 329, 336, 336], "ζ = 1/2": [39, 42, 43, 48, 49, 54, 55, 57, 60, 62, 62, 65, 66, 69, 72, 76, 83, 86, 89, 92, 95, 95, 101, 106, 114, 118, 119, 121, 123, 123, 141, 143, 143, 154, 158, 165, 166, 174, 174, 181, 182, 190, 207, 209, 210, 217, 248, 249, 261, 266, 276, 278, 294, 301, 303, 305, 327, 329, 337, 352]}, "(0, 0, ζ)": {"ζ = 0": [0, 0, 0, 5, 5, 30, 49, 49, 55, 55, 59, 59, 63, 65, 65, 66, 66, 69, 74, 74, 77, 88, 104, 104, 105, 121, 121, 133, 133, 135, 146, 146, 149, 156, 156, 158, 158, 159, 173, 173, 182, 182, 207, 207, 209, 242, 252, 252, 264, 273, 279, 279, 294, 294, 306, 306, 318, 345, 355, 375], "ζ = 1/4*": [14, 14, 16, 16, 31, 36, 48, 51, 55, 55, 58, 58, 62, 62, 65, 65, 66, 66, 75, 75, 80, 92, 94, 94, 103, 119, 125, 125, 132, 132, 152, 152, 154, 156, 156, 158, 158, 159, 174, 174, 182, 182, 197, 197, 215, 238, 259, 259, 266, 272, 277, 277, 295, 295, 303, 303, 321, 338, 361, 373], "ζ = 1/2": [21, 21, 21, 21, 45, 45, 49, 49, 56, 56, 56, 56, 58, 58, 66, 66, 66, 66, 82, 82, 82, 82, 94, 94, 99, 99, 130, 130, 130, 130, 154, 154, 154, 154, 158, 158, 170, 170, 170, 170, 184, 184, 184, 184, 227, 227, 269, 269, 271, 271, 271, 271, 299, 299, 299, 299, 328, 328, 368, 368]}}, "density_of_states": {"bin_width_cm-1": 20, "percent_of_modes": [0, 3, 11, 16, 7, 7, 7, 6, 10, 5, 3, 2, 4, 6, 2, 5, 4, 2, 0]}, "mean_frequency_cm-1": 155, "mean_frequency_by_element_cm-1": {"Rb": 59, "Mg": 252, "Cl": 154}, "debye_temperature_of_the_mean_frequency_K": 297, "widest_gap_cm-1": 13, "branch_groups": [{"branches": 52, "range_cm-1": [0, 281], "kinetic_energy_percent": {"Cl": 64, "Rb": 23, "Mg": 13}}, {"branches": 8, "range_cm-1": [294, 375], "kinetic_energy_percent": {"Mg": 65, "Cl": 35}}], "zero_point_energy_meV_per_atom": 28.8, "vibrational_free_energy_meV_per_atom": {"50 K": 28, "100 K": 22, "200 K": -1, "298 K": -36, "600 K": -184, "1000 K": -439}, "vibrational_entropy_J_per_K_mol_atoms": {"50 K": 6.1, "100 K": 15.3, "200 K": 28.9, "298 K": 38.0, "600 K": 54.9, "1000 K": 67.5}, "isochoric_heat_capacity_J_per_K_mol_atoms": {"50 K": 9.6, "100 K": 16.7, "200 K": 22.0, "298 K": 23.5, "600 K": 24.6, "1000 K": 24.8}, "isochoric_specific_heat_at_298_K_J_per_g_K": 0.543, "mean_on_site_force_constant_N_per_m": {"Rb": 20, "Mg": 100, "Cl": 62}, "rms_displacement_along_one_axis_at_298_K_Å": null, "rms_displacement_along_one_axis_at_0_K_Å": null, "rms_displacement_by_axis_at_298_K_Å": null}, "structure": {"cell": {"a": 7.036, "c": 11.773}, "sites": [["Rb", "2a", 0, 0, 0], ["Rb", "2c", "1/3", "2/3", 0.25], ["Mg", "4f", "1/3", "2/3", 0.6184], ["Cl", "6g", 0.5, 0, 0], ["Cl", "6h", 0.8274, 0.6548, 0.25]], "relaxed_in": "r²SCAN+rVV10", "starting_structure": "a calculated one from the Materials Project"}, "ground_state": {"method": "r²SCAN+rVV10", "program": "dft", "energy_above_hull_meV_per_atom": 0, "magnetic_order": "none"}, "notes_on_the_results": {"notes": ["The mode of 5 cm⁻¹ at Γ is within the calculation's noise of zero, and so might be imaginary.", "The optical frequencies at Γ are without the shift of the longitudinal modes, which takes none above the highest.", "The zone's boundary is listed only where a wave doubles the cell. The softest mode there has 58% of its kinetic energy on Cl and 34% on Rb, and moves the atoms mostly perpendicular to c. Cl moves furthest.", "A mode at Γ or on the zone's boundary is too soft, beside the calculation's noise, to be sure of its frequency or that it's real, so the displacements are unsettled and may be far off, and the sums at 50 to 200 K are less sure than the rest."]}, "run_times": {"this_property": ["r²SCAN+rVV10 single point (20 atoms, 24 k-points): 15 s on 4 vCPUs (AMD EPYC).", "r²SCAN+rVV10 single point, 35 runs: from 8 s (20 atoms, 24 k-points) to 20 s (40 atoms, 12 k-points) on 16 vCPUs (AMD EPYC), summing to 8.1 min.", "r²SCAN DFPT permittivity and Born charges with their ground state (20 atoms, 32 k-points, further k-points of its own for the field's response): 19 s on 16 vCPUs (AMD EPYC).", "phonopy, phonon spectrum and thermal properties from given force constants (20 atoms): 4 s on 4 vCPUs (AMD EPYC).", "phonopy, phonon density of states from given force constants (20 atoms): 2 s on 4 vCPUs (AMD EPYC).", "phonopy, phonon dispersion from given force constants (20 atoms): 2 s on 4 vCPUs (AMD EPYC).", "Together these used 2.3 vCPU-hours."]}}